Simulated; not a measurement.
{"formula": "Ti12ZnSn3", "space_group": "Pmmm", "property": "relaxed structure and formation energy", "method": {"name": "r²SCAN", "program": "dft", "known_error": "On alloys and other crystals with few anions or none in our tests, it missed measured formation enthalpies by 0.05 eV per atom and volumes by 1.5% on average. Its competing phases and elements may have used any of our builds. Put on one zero, their energies agreed within 0.13 meV per atom in nine of ten, but about one magnetic run in fifty ended in another state."}, "notes": ["A learned potential took the relaxation's first steps, and DFT finished it. No distortion of lower symmetry was looked for, except any that an order of spins or orbitals brings, so the crystal may be unstable against one.", "The values with spin–orbit coupling rest on a further run, with no atom moved and the spins started along c. All the others leave it out.", "The hull is built from a list of measured and predicted phases of these elements, in the same method. Most of those were relaxed by a learned potential and then loosely by DFT, which in a few left the potential's cell as it was.", "In our tests the cohesive energies of 22 transition metals missed by 0.4 eV per atom on average, and a compound carries its elements' errors in proportion.", "The states at the Fermi level are averaged over about 0.1 eV.", "A label such as Ti1 counts that element's sites, in the structure's order.", "The formation energy is relative to ω-Ti (lower in r²SCAN than its usual form), hcp Zn and grey Sn.", "Our list of phases has no other structure of this formula, so none was compared.", "r²SCAN puts grey tin, the reference for Sn, about 0.1 eV per atom too far below white tin, the metal (against the real difference in Mehl et al., arXiv:2010.07168). So a metal's formation energy can be about 0.1 eV too high for each Sn atom, as our fit to measured intermetallics also finds, with a wide scatter. That changes its energy above the hull only where elemental Sn is a competing phase.", "r²SCAN can give a metal moments that are too large, or that the real one lacks, and can choose the wrong order."], "caution": "Some of these results are doubtful; see the notes after them.", "values": {"formation_energy_eV_per_atom": -0.269, "energy_above_hull_meV_per_atom": 22, "cohesive_energy_eV_per_atom": 4.49, "band_gap_eV": 0.0, "states_at_fermi_level_per_eV_per_atom": 0.8, "unenhanced_sommerfeld_coefficient_mJ_per_K2_per_mol_of_atoms": 1.89, "density_g_per_cm3": 5.87, "volume_Å3_per_atom": 17.61, "magnetic_order": "ferrimagnetic", "kind_of_order_is_decided_in_this_method": false, "net_moment_μB_per_formula_unit": 2.01, "formation_energy_with_spin_orbit_eV_per_atom": -0.27, "band_gap_with_spin_orbit_eV": 0.0, "states_at_fermi_level_with_spin_orbit_per_eV_per_atom": 0.81, "dimensions_of_bonding": 3, "is_polar": false, "nearest_neighbours_Å": {"Ti–Ti": 2.45, "Ti–Zn": 2.84, "Ti–Sn": 2.89}, "neighbours": {"Ti1 and Ti3": "10 Ti (2 at 2.45 to 2.69 and 8 at 3.12 to 3.19 Å), 2 Zn at 2.88 to 2.89 Å and 2 Sn at 2.93 to 2.94 Å", "Ti2 and Ti4": "10 Ti (2 at 2.60 to 2.67 and 8 at 3.20 to 3.25 Å) and 4 Sn at 2.89 to 2.93 Å", "Ti5": "10 Ti (2 at 2.58 to 2.62 and 8 at 3.12 to 3.25 Å), 1 Zn at 2.84 Å and 3 Sn (2 at 2.92 and 1 at 2.97 Å)", "Zn": "12 Ti (4 at 2.84, 4 at 2.88 and 4 at 2.89 Å) [distorted icosahedron]", "Sn1 and Sn2": "12 Ti at 2.89 to 2.97 Å [icosahedron]"}, "lowest_mixture_of_other_formulas": [{"formula": "Ti3Sn", "space_group": "Pm-3n", "share_of_atoms": 0.75, "formation_energy_eV_per_atom": -0.344, "structure_is_by_analogy": true}, {"formula": "Ti2Zn", "space_group": "I4/mmm", "share_of_atoms": 0.188, "formation_energy_eV_per_atom": -0.18, "structure_is_from": "the Materials Project"}, {"formula": "Ti", "share_of_atoms": 0.062}], "energy_above_that_mixture_meV_per_atom": 22}, "structure": {"cell": {"a": 5.207, "b": 5.197, "c": 10.411}, "sites": [["Ti", "2i", 0.2582, 0, 0], ["Ti", "2j", 0.2507, 0, 0.5], ["Ti", "2r", 0, 0.5, 0.1175], ["Ti", "2r", 0, 0.5, 0.3716], ["Ti", "4v", 0.5, 0.2521, 0.2434], ["Zn", "1f", 0.5, 0.5, 0], ["Sn", "1h", 0.5, 0.5, 0.5], ["Sn", "2q", 0, 0, 0.2498]], "relaxed_in": "r²SCAN", "before_relaxation": {"source": "a calculated one from the Alexandria database", "space_group": "Pmmm", "cell": {"a": 5.19, "b": 5.2, "c": 10.398}, "sites": [["Ti", "2i", 0.256, 0, 0], ["Ti", "2j", 0.2487, 0, 0.5], ["Ti", "2r", 0, 0.5, 0.119], ["Ti", "2r", 0, 0.5, 0.3714], ["Ti", "4v", 0.5, 0.2536, 0.2438], ["Zn", "1f", 0.5, 0.5, 0], ["Sn", "1h", 0.5, 0.5, 0.5], ["Sn", "2q", 0, 0, 0.2503]]}}, "notes_on_the_results": {"notes": ["The magnetic order is undecided, since the lowest states are too close to rank with confidence.", "In its magnetic order, a distortion shifts atoms by up to 0.03 Å, which is averaged out in the structure that is given."]}, "run_times": {"relaxation_and_ground_state": ["The learned potential PET-MAD, first guess at the structure, which DFT may not use (16 atoms): 17 s on 4 vCPUs (AMD EPYC).", "r²SCAN single point, 2 runs (16 atoms): 25 s (180 k-points, light settings) and 34 s (48 k-points, spin-polarised) on 4 vCPUs (Intel Xeon).", "r²SCAN single point, 59 runs (spin-polarised): from 16 s to 3.6 min (both of those: 16 atoms, 180 k-points, light settings) on 16 vCPUs, summing to 61 min.", "r²SCAN relaxation, 8 runs (spin-polarised): from 30 s (16 atoms, 144 k-points, 5 steps) to 5.9 min (32 atoms, 64 k-points, 5 steps) on 16 vCPUs, summing to 16 min.", "r²SCAN single point, 12 runs (spin-polarised, light settings): from 92 s (32 atoms, 80 k-points) to 35 min (32 atoms, 108 k-points) on 16 vCPUs, summing to 84 min.", "r²SCAN single point with band energies (32 atoms, 192 k-points, bands at 100 k-points, spin-polarised): 2.5 min on 16 vCPUs (AMD EPYC).", "r²SCAN single point with density of states (32 atoms, 32 k-points, 256-point k-mesh for the density of states, spin-polarised): 42 s on 16 vCPUs (AMD EPYC).", "r²SCAN+SOC single point with density of states (32 atoms, 32 k-points, 256-point k-mesh for the density of states): 2.8 min on 16 vCPUs (AMD EPYC).", "Together these used 45 vCPU-hours."]}}